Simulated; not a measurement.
{"formula": "TlCaP3O9", "space_group": "P-6c2", "property": "band gap under pressure", "method": {"name": "r²SCAN, from cells of slightly less and more volume with the shape and atoms relaxed, at 0 K", "program": "dft", "known_error": "In our tests of r²SCAN on nine mostly stiff crystals without moments, the gap's dE/d ln V was on average 1.0 eV from the measured one and its dE/dP 7 meV per GPa, though a soft crystal's error per GPa can be many times that."}, "notes": ["The slopes leave out spin–orbit coupling, which can change them.", "The remaining notes are on the crystal's structure and ground state.", "The gap in r²SCAN is typically 20 to 30% too narrow, by our tests.", "With spin–orbit coupling a gap in r²SCAN is usually too narrow, so it needn't be nearer the real one than the gap without."], "caution": "Some of these results are doubtful; see the notes after them.", "values": {"gap_slope_with_pressure_meV_per_GPa": null, "gap_slope_with_log_volume_eV": null, "least_direct_gap_slope_with_log_volume_eV": null, "hydrostatic_bulk_modulus_GPa": 51.6}, "structure": {"cell": {"a": 6.905, "c": 10.494}, "sites": [["Tl", "2a", 0, 0, 0], ["Ca", "2c", "1/3", "2/3", 0], ["P", "6k", 0.4437, 0.0642, 0.25], ["O", "6k", 0.4402, 0.2945, 0.25], ["O", "12l", 0.0542, 0.3971, 0.1283]], "relaxed_in": "r²SCAN", "starting_structure": "a guess, made by putting other elements into another crystal's structure, and relaxing or resizing it with learned potentials"}, "ground_state": {"method": "r²SCAN", "program": "dft", "energy_above_hull_meV_per_atom": 0, "band_gap_eV": 4.79, "band_gap_with_spin_orbit_eV": 4.56, "magnetic_order": "none"}, "notes_on_the_results": {"notes": ["With 2% less and more volume (steps of 0.02 in ln V), and the shape and atoms relaxed, the pressure changes by +1.09 and −0.98 GPa, which is a bulk modulus of 51.6 GPa. Each 1% of volume changes a by 0.35% and c by 0.30%.", "The r²SCAN gap changes by −22 meV when squeezed and by +2 meV when stretched. Those make no single slope. The squeezed side alone gives a dE/d ln V of 1.08 eV and the stretched side 0.12, and neither counts as a result.", "The least direct gap changes by −60 meV when squeezed and by +42 meV when stretched. Those make no single slope. The squeezed side alone gives a dE/d ln V of 3.00 eV and the stretched side 2.12, and neither counts as a result."]}, "run_times": {"this_property": ["r²SCAN relaxation in a fixed cell, 5 runs (28 atoms, 144 k-points): from 15 s (1 step) to 43 s (2 steps) on 16 vCPUs (Intel Xeon), summing to 2.5 min.", "r²SCAN single point with band energies, 3 runs (28 atoms, 48 k-points, bands at 35 k-points): 16 to 29 s each on 16 vCPUs (Intel Xeon), summing to 69 s.", "Together these used 59 vCPU-minutes."]}}